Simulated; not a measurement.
{"subject": "Diffusion of Li along the coincidence interface of Ru(0001) with Ti-terminated TiN(111)", "series": ["Solutes and the host's own atoms diffusing along the coincidence interface of Ru(0001) with Ti-terminated TiN(111), in which the moving element changes", "Diffusion of Li along interfaces of Ru (hcp), in which the liner or cap changes"], "method": "Plane-wave PAW r²SCAN, at a cutoff of 510 eV, with no spin–orbit coupling, zero-point energy, tunnelling or entropy. The periodic cell has 187 sites and one defect, 10.8 Å from its images. Its size is fixed, as are the atoms at its second interface, 12.9 Å away through the Ru and 9.5 Å on the other side. The perfect crystal's cell has 96 sites, and meshes that are about as dense. A learned potential proposed the defect's forms and the hops between them, some of several atoms at once, from 4.5 Å into the Ru, where heights are negative, to 1.0 Å beyond the interface. The guest wasn't tried on the sites of the TiN or inside that, where it may lie lower. An optimiser of ours then relaxed on r²SCAN's forces the forms that might be lowest, and the forms and saddles of the lowest routes, aiming at 0.03 eV/Å, on 4 k-points and with a Gaussian smearing of 0.25 eV. Those runs had no spin. It passed by those of the host's hops that the potential, corrected by the case's DFT results, put about 0.3 eV or more under their route's top. Hops in which atoms pass from site to site in a ring round the cell were left out. Each relaxed hop was traced from end to end, in steps that move no atom by more than about 1 Å, so a short one may have no points but its ends and its top. No frequencies were calculated. Each energy is a single point on 25 k-points, with a search for lower electronic states, extrapolated from a smearing of 0.15 eV. There the program solves a few k-points and interpolates to the rest, and the search's trials take a coarser mesh. The other methods are such single points on r²SCAN's deciding structures, on 25 k-points, scaled to their own volume of Ru: PBEsol (480 eV, lengths × 0.9954) and RPBE (480 eV, lengths × 1.0116). Lengths, charges and moments are r²SCAN's. A route is a chain of hops that carries Li on without end, at least partly along the named direction, and its migration barrier is its highest point over that defect's lowest form. A guest and its vacancy or extra atom travel together, within about half the cell's width, so routes on which they part are left out. Each activation energy counts from the lowest state in its own cell, so where the interface binds the mover it can have a higher one than the crystal and still carry more. An activation energy adds the cost of forming that defect from the lowest state of Li in the same cell, with the host's atoms taken from or given to the perfect crystal.", "known_errors": "In random cases without a gap, a second search, twice as hard and on another potential, changed the easiest direction's value by 0.03 eV on average (2% of the mean value), and by over 0.1 eV in 4 of 32, and the other direction's by 0.02 eV on average (1% of the mean value), and by over 0.1 eV in 3 of 32. In tests, mostly of metals' grain boundaries, a new search in a cell of about twice the area changed the easiest direction's value by 0.15 eV on average (8% of the mean value), and by over 0.1 eV in 7 of 12, and the other direction's by 0.13 eV on average (6% of the mean value), and by over 0.1 eV in 3 of 11. One ordered boundary or interface at 0 K isn't a real one, which is more disordered and has many routes.", "lab_check": "This sort missed its lab check, of activation energies along wires' interfaces. Differences between liners or caps were off by 0.39 eV, or 128% of their measured size. Real liners and caps are often amorphous, and ours are crystals.", "clean_interface": {"method": "r²SCAN", "surface_cells_of_wire_and_partner": [16, 13], "angle_between_their_shortest_lattice_vectors_deg": 13.9, "wire_strain_percent": 0, "partner_principal_strains_percent": [0.3, 0.3], "wire_thickness_A": 12.9, "partner_thickness_A": 9.5, "wire_atoms_in_a_full_layer": 16, "wire_atoms_added_at_the_interface": 0, "wires_outer_layers": [{"atoms": 16, "spacing_from_the_partners_first_layer_A": 2.24}], "pairs_across_the_interface": {"Ru-N": {"shortest_A": 3.45}, "Ru-Ti": {"shortest_A": 2.41, "within_3.67_A": {"pairs_per_nm2": 53.3, "mean_A": 2.99}}}, "work_of_separation_J_m2": 5.19, "work_of_parting_one_layer_within_the_wire_J_m2": 4.95, "found_by": "learned potentials' searches over translations and the number of the wire's atoms, with the lowest forms relaxed in r²SCAN. The orientation and termination were chosen, and the interface was kept sharp."}, "in_the_perfect_crystal": [{"defect": "Li on a site", "searched": {"PET-MAD": {"starts": 5, "forms": 1}, "r²SCAN": {"forms": 1}}, "forms": [{"form": "A", "Li": {"neighbours_A": {"Ru": [2.65, 2.65, 2.65, 2.65, 2.65, 2.65, 2.71, 2.71, 2.71, 2.71, 2.71, 2.72]}, "next_atom_beyond_those_A": 3.77, "Voronoi_volume_A3": 13.6, "from_the_nearest_Ru_site_A": 0.0, "Bader_charge_e": 0.83}, "over_the_lowest_form_eV": {"r²SCAN": 0.0}}], "lowest_form_over_the_lowest_state_of_Li_here_eV": {"r²SCAN": 0.0, "PBEsol": 0.0, "RPBE": 0.0}}, {"defect": "Li in place of Ru, with one Ru vacancy", "searched": {"PET-MAD": {"starts": 40, "forms": 9, "paths": 34}, "r²SCAN": {"forms": 8, "paths": 2, "further_tops_looked_at": 3}}, "forms": [{"form": "A", "Li": {"neighbours_A": {"Ru": [2.62, 2.62, 2.66, 2.67, 2.68, 2.7, 2.7, 2.7, 2.7, 2.75, 2.75]}, "next_atom_beyond_those_A": 3.71, "Voronoi_volume_A3": 14.9, "from_the_nearest_Ru_site_A": 0.07, "Bader_charge_e": 0.83}, "emptiest_Ru_site_before_it_was_emptied": {"neighbours_A": {"Ru": [2.64, 2.64, 2.64, 2.64, 2.64, 2.64, 2.7, 2.7, 2.7, 2.7, 2.7, 2.7]}, "next_atom_beyond_those_A": 3.78, "Voronoi_volume_A3": 13.5}, "nearest_atom_to_that_site_now_A": 2.57, "Li_to_that_A": 2.57, "over_the_lowest_form_eV": {"r²SCAN": 0.0}}, {"form": "B", "Li": {"neighbours_A": {"Ru": [2.64, 2.64, 2.64, 2.64, 2.67, 2.67, 2.69, 2.71, 2.73, 2.74, 2.79]}, "next_atom_beyond_those_A": 3.71, "Voronoi_volume_A3": 14.9, "from_the_nearest_Ru_site_A": 0.06, "Bader_charge_e": 0.83}, "emptiest_Ru_site_before_it_was_emptied": {"neighbours_A": {"Ru": [2.64, 2.64, 2.64, 2.64, 2.64, 2.64, 2.7, 2.7, 2.7, 2.7, 2.7, 2.7]}, "next_atom_beyond_those_A": 3.78, "Voronoi_volume_A3": 13.5}, "nearest_atom_to_that_site_now_A": 2.6, "Li_to_that_A": 2.65, "over_the_lowest_form_eV": {"r²SCAN": 0.06}}, {"form": "C", "Li": {"neighbours_A": {"Ru": [2.65, 2.65, 2.65, 2.65, 2.66, 2.66, 2.7, 2.7, 2.72, 2.72, 2.72, 2.72]}, "next_atom_beyond_those_A": 3.76, "Voronoi_volume_A3": 13.6, "from_the_nearest_Ru_site_A": 0.01, "Bader_charge_e": 0.83}, "emptiest_Ru_site_before_it_was_emptied": {"neighbours_A": {"Ru": [2.64, 2.64, 2.64, 2.64, 2.64, 2.64, 2.7, 2.7, 2.7, 2.7, 2.7, 2.7]}, "next_atom_beyond_those_A": 3.78, "Voronoi_volume_A3": 13.5}, "nearest_atom_to_that_site_now_A": 2.61, "Li_to_that_A": 4.7, "over_the_lowest_form_eV": {"r²SCAN": 0.1}}], "lowest_form_over_the_lowest_state_of_Li_here_eV": {"r²SCAN": 2.65, "PBEsol": 2.86, "RPBE": 2.48}, "main_hops": [{"hop": 1, "between_forms": ["A", "A"], "atoms_that_move_A": [["Li", 2.5]], "Li_at_the_top": {"neighbours_A": {"Ru": [2.41, 2.42, 2.42, 2.42]}, "next_atom_beyond_those_A": 2.97, "Voronoi_volume_A3": 17.0, "Bader_charge_e": 0.84}, "top_over_its_two_ends_eV": {"r²SCAN": [0.62, 0.62]}, "top_over_the_lowest_form_eV": {"r²SCAN": 0.62}}, {"hop": 2, "between_forms": ["A", "B"], "atoms_that_move_A": [["Ru", 2.64]], "Ru_at_the_top": {"neighbours_A": {"Ru": [2.4, 2.48, 2.5], "Li": [2.4]}, "next_atom_beyond_those_A": 2.84, "Voronoi_volume_A3": 17.1, "Bader_charge_e": -0.05}, "top_over_its_two_ends_eV": {"r²SCAN": [1.96, 1.9]}, "top_over_the_lowest_form_eV": {"r²SCAN": 1.96}}], "lowest_route_in_any_direction": {"hops_in_a_repeat": 6, "repeat_A": 4.26, "highest_hop": 2, "migration_barrier_eV": {"r²SCAN": 1.96, "PBEsol": 2.02, "RPBE": 1.83}}}, {"defect": "Li as an interstitial, or on a site beside an interstitial Ru atom", "searched": {"PET-MAD": {"starts": 35, "forms": 1, "paths": 8}, "r²SCAN": {"forms": 1, "paths": 1}}, "forms": [{"form": "A", "Li": {"neighbours_A": {"Ru": [2.07, 2.07, 2.07, 2.08, 2.08, 2.08]}, "next_atom_beyond_those_A": 3.3, "Voronoi_volume_A3": 8.9, "from_the_nearest_Ru_site_A": 1.89, "Bader_charge_e": 0.74}, "over_the_lowest_form_eV": {"r²SCAN": 0.0}}], "lowest_form_over_the_lowest_state_of_Li_here_eV": {"r²SCAN": 3.49, "PBEsol": 3.54, "RPBE": 3.47}, "main_hops": [{"hop": 1, "between_forms": ["A", "A"], "atoms_that_move_A": [["Li", 2.13]], "Li_at_the_top": {"neighbours_A": {"Ru": [1.91, 1.91, 1.92]}, "next_atom_beyond_those_A": 2.62, "Voronoi_volume_A3": 9.8, "Bader_charge_e": 0.76}, "top_over_its_two_ends_eV": {"r²SCAN": [0.9, 0.9]}, "top_over_the_lowest_form_eV": {"r²SCAN": 0.9}}], "lowest_route_in_any_direction": {"hops_in_a_repeat": 2, "repeat_A": 4.26, "highest_hop": 1, "migration_barrier_eV": {"r²SCAN": 0.9, "PBEsol": 0.92, "RPBE": 0.85}}}], "at_the_interface": [{"defect": "Li on a site", "searched": {"PET-MAD": {"starts": 28, "forms": 12}, "r²SCAN": {"forms": 5}}, "forms": [{"form": "A", "Li": {"height_A": -1.31, "neighbours_A": {"Ru": [2.49, 2.52, 2.59, 2.66, 2.66, 2.68, 2.72, 2.72, 2.78], "Ti": [2.49]}, "next_atom_beyond_those_A": 3.55, "Voronoi_volume_A3": 14.0, "from_the_nearest_Ru_site_A": 0.1, "Bader_charge_e": 0.82}, "over_the_lowest_form_eV": {"r²SCAN": 0.0}}], "lowest_form_over_the_lowest_state_of_Li_here_eV": {"r²SCAN": 0.0, "PBEsol": 0.0, "RPBE": 0.0}}, {"defect": "Li in place of Ru, with one Ru vacancy", "searched": {"PET-MAD": {"starts": 292, "forms": 264, "paths": 431}, "r²SCAN": {"forms": 14, "paths": 8, "further_tops_looked_at": 4}}, "forms": [{"form": "A", "Li": {"height_A": -3.32, "neighbours_A": {"Ru": [2.47, 2.59, 2.59, 2.62, 2.63, 2.63, 2.66, 2.69, 2.71, 2.73, 2.76]}, "next_atom_beyond_those_A": 3.67, "Voronoi_volume_A3": 13.8, "from_the_nearest_Ru_site_A": 0.06, "Bader_charge_e": 0.83}, "emptiest_Ru_site_before_it_was_emptied": {"height_A": -1.21, "neighbours_A": {"Ti": [2.41], "Ru": [2.59, 2.59, 2.63, 2.67, 2.67, 2.68, 2.68, 2.69, 2.75]}, "next_atom_beyond_those_A": 3.48, "Voronoi_volume_A3": 14.1}, "nearest_atom_to_that_site_now_A": 2.18, "Li_to_that_A": 2.66, "over_the_lowest_form_eV": {"r²SCAN": 0.0}}, {"form": "B", "Li": {"height_A": -1.27, "neighbours_A": {"Ru": [2.48, 2.55, 2.63, 2.65, 2.69, 2.7, 2.81, 2.87], "Ti": [2.49]}, "next_atom_beyond_those_A": 3.39, "Voronoi_volume_A3": 15.5, "from_the_nearest_Ru_site_A": 0.2, "Bader_charge_e": 0.82}, "emptiest_Ru_site_before_it_was_emptied": {"height_A": -1.21, "neighbours_A": {"Ti": [2.41], "Ru": [2.59, 2.59, 2.63, 2.67, 2.67, 2.68, 2.68, 2.69, 2.75]}, "next_atom_beyond_those_A": 3.48, "Voronoi_volume_A3": 14.1}, "nearest_atom_to_that_site_now_A": 2.19, "Li_to_that_A": 2.51, "over_the_lowest_form_eV": {"r²SCAN": 0.03}}, {"form": "C", "Li": {"height_A": -1.16, "neighbours_A": {"Ru": [2.6, 2.61, 2.61, 2.62, 2.64, 2.64, 2.76, 2.81], "Ti": [2.83, 2.85, 2.87]}, "next_atom_beyond_those_A": 3.39, "Voronoi_volume_A3": 14.9, "from_the_nearest_Ru_site_A": 0.08, "Bader_charge_e": 0.82}, "emptiest_Ru_site_before_it_was_emptied": {"height_A": -1.1, "neighbours_A": {"Ti": [2.55, 2.86], "Ru": [2.64, 2.65, 2.65, 2.66, 2.67, 2.68, 2.73, 2.73, 2.79]}, "next_atom_beyond_those_A": 3.27, "Voronoi_volume_A3": 14.3}, "nearest_atom_to_that_site_now_A": 2.42, "Li_to_that_A": 2.79, "over_the_lowest_form_eV": {"r²SCAN": 0.98}}, {"form": "D", "Li": {"height_A": -1.14, "neighbours_A": {"Ru": [2.58, 2.61, 2.68, 2.68, 2.7, 2.73, 2.73, 2.96], "Ti": [2.82, 2.85, 2.96]}, "next_atom_beyond_those_A": 3.41, "Voronoi_volume_A3": 16.1, "from_the_nearest_Ru_site_A": 0.15, "Bader_charge_e": 0.83}, "emptiest_Ru_site_before_it_was_emptied": {"height_A": -1.11, "neighbours_A": {"Ti": [2.54, 2.89], "Ru": [2.63, 2.64, 2.64, 2.64, 2.66, 2.69, 2.73, 2.75, 2.8]}, "next_atom_beyond_those_A": 3.24, "Voronoi_volume_A3": 14.2}, "nearest_atom_to_that_site_now_A": 2.44, "Li_to_that_A": 2.5, "over_the_lowest_form_eV": {"r²SCAN": 0.99}}, {"form": "E", "Li": {"height_A": -1.18, "neighbours_A": {"Ru": [2.55, 2.58, 2.62, 2.64, 2.65, 2.71, 2.72, 2.86], "Ti": [2.64, 2.93]}, "next_atom_beyond_those_A": 3.22, "Voronoi_volume_A3": 15.0, "from_the_nearest_Ru_site_A": 0.15, "Bader_charge_e": 0.82}, "emptiest_Ru_site_before_it_was_emptied": {"height_A": -1.12, "neighbours_A": {"Ru": [2.64, 2.64, 2.64, 2.64, 2.64, 2.64, 2.73, 2.73, 2.73], "Ti": [2.83, 2.83, 2.83]}, "next_atom_beyond_those_A": 3.45, "Voronoi_volume_A3": 14.0}, "nearest_atom_to_that_site_now_A": 2.49, "Li_to_that_A": 2.77, "over_the_lowest_form_eV": {"r²SCAN": 1.05}}], "lowest_form_over_the_lowest_state_of_Li_here_eV": {"r²SCAN": 1.61, "PBEsol": 1.75, "RPBE": 1.52}, "main_hops": [{"hop": 1, "between_forms": ["C", "E"], "atoms_that_move_A": [["Li", 2.82]], "Li_at_the_top": {"height_A": -1.21, "neighbours_A": {"Ru": [2.32, 2.4, 2.43], "Ti": [2.51]}, "next_atom_beyond_those_A": 2.84, "Voronoi_volume_A3": 17.5, "Bader_charge_e": 0.83}, "top_over_its_two_ends_eV": {"r²SCAN": [0.94, 0.88]}, "top_over_the_lowest_form_eV": {"r²SCAN": 1.92}}, {"hop": 2, "between_forms": ["one that isn't listed", "E"], "atoms_that_move_A": [["Ru", 2.44]], "Ru_at_the_top": {"height_A": -0.95, "neighbours_A": {"Ti": [2.36, 2.86, 2.93], "Li": [2.5], "Ru": [2.55, 2.58, 2.94, 2.95]}, "next_atom_beyond_those_A": 3.37, "Voronoi_volume_A3": 17.5, "Bader_charge_e": -0.83}, "top_over_the_lowest_form_eV": {"r²SCAN": 2.15}}, {"hop": 3, "between_forms": ["D", "one that isn't listed"], "atoms_that_move_A": [["Ru", 2.77]], "Ru_at_the_top": {"height_A": -0.98, "neighbours_A": {"Ti": [2.36], "Ru": [2.46, 2.47, 2.51]}, "next_atom_beyond_those_A": 2.81, "Voronoi_volume_A3": 16.9, "Bader_charge_e": -0.63}, "top_over_the_lowest_form_eV": {"r²SCAN": 2.17}}, {"hop": 4, "between_forms": ["C", "D"], "atoms_that_move_A": [["Ru", 2.89]], "Ru_at_the_top": {"height_A": -0.93, "neighbours_A": {"Li": [2.45], "Ti": [2.45, 2.59], "Ru": [2.51, 2.52]}, "next_atom_beyond_those_A": 3.07, "Voronoi_volume_A3": 17.3, "Bader_charge_e": -0.9}, "top_over_its_two_ends_eV": {"r²SCAN": [1.22, 1.22]}, "top_over_the_lowest_form_eV": {"r²SCAN": 2.21}}], "lowest_route_along_[2-1-10]": {"hops_in_a_repeat": 17, "repeat_A": {"[2-1-10]": 5.41, "[01-10]": 9.37}, "highest_hop": 4, "migration_barrier_eV": {"r²SCAN": 2.21, "PBEsol": 2.38, "RPBE": 2.1}}, "lowest_route_along_[01-10]": {"hops_in_a_repeat": 17, "repeat_A": {"[2-1-10]": 5.41, "[01-10]": 9.37}, "highest_hop": 4, "migration_barrier_eV": {"r²SCAN": 2.21, "PBEsol": 2.38, "RPBE": 2.1}}}, {"defect": "Li as an interstitial, or on a site beside an interstitial Ru atom", "searched": {"PET-MAD": {"starts": 227, "forms": 53, "paths": 202}, "r²SCAN": {"forms": 7, "paths": 6, "further_tops_looked_at": 5}}, "forms": [{"form": "A", "Li": {"height_A": 0.27, "neighbours_A": {"N": [1.89], "Ti": [2.13, 2.16, 2.22], "Ru": [2.16, 2.22, 2.41]}, "next_atom_beyond_those_A": 3.08, "Voronoi_volume_A3": 10.1, "from_the_nearest_Ru_site_A": 1.9, "Bader_charge_e": 0.76}, "over_the_lowest_form_eV": {"r²SCAN": 0.0}}, {"form": "B", "Li": {"height_A": 0.28, "neighbours_A": {"Ti": [2.01, 2.07], "N": [2.02], "Ru": [2.08, 2.24]}, "next_atom_beyond_those_A": 2.54, "Voronoi_volume_A3": 9.7, "from_the_nearest_Ru_site_A": 1.78, "Bader_charge_e": 0.76}, "over_the_lowest_form_eV": {"r²SCAN": 0.7}}], "lowest_form_over_the_lowest_state_of_Li_here_eV": {"r²SCAN": 2.5, "PBEsol": 2.37, "RPBE": 2.42}, "main_hops": [{"hop": 1, "between_forms": ["one that isn't listed", "one that isn't listed"], "atoms_that_move_A": [["Li", 2.75]], "Li_at_the_top": {"height_A": -1.97, "neighbours_A": {"Ru": [1.91, 1.95]}, "next_atom_beyond_those_A": 2.33, "Voronoi_volume_A3": 10.5, "Bader_charge_e": 0.77}, "top_over_the_lowest_form_eV": {"r²SCAN": 1.43}}, {"hop": 2, "between_forms": ["A", "B"], "atoms_that_move_A": [["Li", 3.78]], "Li_at_the_top": {"height_A": 0.27, "neighbours_A": {"Ti": [1.9, 2.17], "Ru": [2.0], "N": [2.09]}, "next_atom_beyond_those_A": 2.44, "Voronoi_volume_A3": 10.5, "Bader_charge_e": 0.77}, "top_over_its_two_ends_eV": {"r²SCAN": [1.49, 0.79]}, "top_over_the_lowest_form_eV": {"r²SCAN": 1.49}}], "lowest_route_along_[2-1-10]": {"hops_in_a_repeat": 6, "repeat_A": {"[2-1-10]": 5.41, "[01-10]": 9.37}, "highest_hop": 2, "migration_barrier_eV": {"r²SCAN": 1.49, "PBEsol": 1.69, "RPBE": 1.4}}, "lowest_route_along_[01-10]": {"hops_in_a_repeat": 6, "repeat_A": {"[2-1-10]": 5.41, "[01-10]": 9.37}, "highest_hop": 2, "migration_barrier_eV": {"r²SCAN": 1.49, "PBEsol": 1.69, "RPBE": 1.4}}}], "result": {"in the perfect crystal": {"carried_in_r²SCAN_by": "Li as an interstitial, or on a site beside an interstitial Ru atom", "activation_energy_eV": {"r²SCAN": 4.4, "PBEsol": 4.46, "RPBE": 4.32}}, "along [2-1-10]": {"carried_in_r²SCAN_by": "Li in place of Ru, with one Ru vacancy", "activation_energy_eV": {"r²SCAN": 3.81, "PBEsol": 4.06, "RPBE": 3.62}}, "along [01-10]": {"carried_in_r²SCAN_by": "Li in place of Ru, with one Ru vacancy", "activation_energy_eV": {"r²SCAN": 3.81, "PBEsol": 4.06, "RPBE": 3.62}}, "easiest_top_over_the_lowest_state_in_the_perfect_crystal_eV": {"r²SCAN": 3.28, "PBEsol": 3.45, "RPBE": 3.14}, "easiest_direction_less_the_perfect_crystal_eV": {"r²SCAN": -0.58, "PBEsol": -0.4, "RPBE": -0.69}, "with_the_segregation_energy_counted": {"about": "That difference plus the segregation energy is the change in the activation energy of the flux of Li, while it's dilute and in equilibrium with the perfect crystal. A strongly bound one soon fills its sites, and then gains less."}, "log10_rates": {"about": "The common logarithm of (kT/h) exp(−E/kT), per second, with that activation energy as E. The prefactor is assumed, and entropies and correlation are left out, so it may be off by a few powers of ten.", "at_100_C": {"easiest direction": {"r²SCAN": -38.6, "PBEsol": -41.9, "RPBE": -36.0, "spread": 5.9}, "perfect crystal": {"r²SCAN": -46.5, "PBEsol": -47.3, "RPBE": -45.5, "spread": 1.8}}, "at_400_C": {"easiest direction": {"r²SCAN": -15.4, "PBEsol": -17.2, "RPBE": -14.0, "spread": 3.2}, "perfect crystal": {"r²SCAN": -19.8, "PBEsol": -20.2, "RPBE": -19.2, "spread": 1.0}}}}, "structures": {"of": "Li in place of Ru, with one Ru vacancy, at the interface, relaxed in r²SCAN", "cell_A": [[10.8172, 0.0, 0.0], [-5.4086, 9.368, 0.0], [5.4086, -3.1227, 22.3658]], "interface_at_z_A": 11.18, "symbols": "N N N N N N N N N N N N N Ti Ti Ti Ti Ti Ti Ti Ti Ti Ti Ti Ti Ti Ru Ru Ru Ru Ru Ru Ru Ru Ru Ru Ru Ru Ru Ru Ru Ru Ti Ti Ti Ti Ti Ti Ti Ti Ti Ti Ti Ti Ti N N N N N N N N N N N N N Ti Ti Ti Ti Ti Ti Ti Ti Ti Ti Ti Ti Ti N N N N N N N N N N N N N Ti Ti Ti Ti Ti Ti Ti Ti Ti Ti Ti Ti Ti Ru Ru Ru Ru Ru Ru Ru Ru Ru Ru Ru Ru Ru Ru Ru Ru Ru Ru Ru Ru Ru Ru Ru Ru Ru Ru Ru Ru Ru Ru Ru Ru Ru Ru Ru Ru Ru Ru Ru Ru Ru Ru Ru Ru Ru Ru Ru Ru Ru Ru Ru Ru Ru Ru Ru Ru Ru Ru Ru Ru Ru Ru Ru Ru Ru Ru Ru Ru Ru Ru Ru Ru Ru Ru Ru Ru Ru Ru Li", "lowest_form_A": [[9.99, 3.34, 18.35], [12.06, 1.21, 18.32], [2.09, 4.08, 18.36], [14.12, -0.96, 18.36], [4.12, 1.94, 18.35], [5.0, 4.84, 18.37], [0.02, 6.22, 18.4], [6.19, -0.24, 18.4], [7.04, 2.65, 18.37], [7.91, 5.51, 18.37], [8.33, -2.35, 18.4], [9.15, 0.51, 18.36], [11.24, -1.65, 18.35], [8.7, 2.21, 19.55], [10.82, 0.04, 19.5], [11.66, 2.86, 19.5], [12.87, -2.19, 19.55], [2.87, 0.72, 19.5], [3.78, 3.61, 19.55], [9.57, 5.0, 19.54], [4.91, -1.5, 19.53], [5.77, 1.47, 19.54], [6.65, 4.33, 19.54], [1.76, 5.74, 19.53], [7.88, -0.61, 19.53], [4.61, 6.52, 19.54], [1.18, 5.91, 21.86], [5.34, -1.08, 21.86], [3.97, 1.2, 21.75], [2.53, 3.52, 21.76], [3.86, 5.81, 21.76], [8.02, -1.2, 21.86], [6.76, 1.18, 21.76], [5.32, 3.51, 21.74], [6.6, 5.89, 21.74], [10.68, -1.15, 21.75], [9.41, 1.17, 21.76], [8.02, 3.59, 21.74], [9.32, 6.0, 21.76], [13.42, -1.06, 21.76], [12.06, 1.21, 21.77], [10.7, 3.58, 21.75], [7.51, 7.23, 12.25], [9.51, 5.08, 12.29], [5.01, -1.4, 12.34], [0.74, 2.98, 12.31], [1.64, 5.82, 12.33], [7.9, -0.72, 12.32], [2.95, 0.83, 12.22], [3.73, 3.67, 12.3], [4.59, 6.48, 12.26], [10.82, -0.01, 12.09], [5.82, 1.5, 12.28], [6.64, 4.35, 12.3], [8.67, 2.17, 12.29], [-1.66, 6.76, 13.48], [0.38, 4.62, 13.49], [1.24, 7.48, 13.51], [2.46, 2.46, 13.43], [3.32, 5.34, 13.48], [9.59, -1.16, 13.41], [4.56, 0.28, 13.46], [5.38, 3.17, 13.47], [6.26, 6.04, 13.44], [12.48, -0.43, 13.37], [7.45, 0.96, 13.48], [8.3, 3.86, 13.47], [10.37, 1.69, 13.39], [7.91, 5.55, 14.67], [9.96, 3.39, 14.67], [-0.0, 6.27, 14.68], [12.04, 1.22, 14.59], [2.07, 4.12, 14.67], [2.91, 7.01, 14.67], [3.31, -0.93, 14.64], [4.14, 1.95, 14.66], [4.98, 4.85, 14.68], [11.23, -1.64, 14.62], [6.22, -0.22, 14.68], [7.04, 2.66, 14.68], [9.16, 0.51, 14.63], [9.56, 5.06, 15.92], [11.64, 2.9, 15.89], [1.66, 5.79, 15.93], [2.89, 0.74, 15.88], [3.73, 3.63, 15.91], [4.58, 6.52, 15.91], [4.97, -1.42, 15.93], [5.8, 1.46, 15.92], [6.65, 4.35, 15.91], [12.89, -2.14, 15.9], [7.9, -0.7, 15.92], [8.72, 2.17, 15.9], [10.81, 0.02, 15.87], [8.31, 3.84, 17.15], [10.39, 1.68, 17.14], [0.41, 4.57, 17.17], [12.48, -0.46, 17.14], [2.48, 2.42, 17.15], [3.33, 5.31, 17.16], [9.15, 6.73, 17.16], [4.56, 0.25, 17.16], [5.38, 3.14, 17.15], [6.25, 6.03, 17.15], [6.65, -1.91, 17.2], [7.47, 0.98, 17.16], [9.56, -1.18, 17.15], [10.69, 0.43, 1.6], [9.36, 2.76, 1.55], [8.01, 5.09, 1.53], [6.64, 7.44, 1.56], [2.59, 0.38, 1.59], [1.27, 2.76, 1.6], [-0.08, 5.09, 1.54], [-1.46, 7.41, 1.55], [5.28, 0.39, 1.54], [3.95, 2.75, 1.55], [2.61, 5.12, 1.54], [1.24, 7.44, 1.51], [7.98, 0.42, 1.54], [6.64, 2.75, 1.53], [5.3, 5.11, 1.53], [3.94, 7.47, 1.55], [9.33, -0.38, 3.66], [8.0, 1.96, 3.68], [6.65, 4.3, 3.66], [5.28, 6.64, 3.66], [1.24, -0.39, 3.7], [-0.11, 1.98, 3.68], [-1.46, 4.31, 3.66], [-2.81, 6.64, 3.65], [3.96, -0.4, 3.66], [2.61, 1.96, 3.68], [1.25, 4.31, 3.67], [-0.1, 6.64, 3.66], [6.65, -0.38, 3.66], [5.31, 1.95, 3.66], [3.95, 4.31, 3.66], [2.6, 6.65, 3.66], [8.01, 0.39, 5.84], [6.66, 2.74, 5.83], [5.3, 5.07, 5.83], [3.95, 7.42, 5.85], [10.71, 0.38, 5.78], [9.36, 2.74, 5.84], [8.0, 5.07, 5.83], [6.64, 7.41, 5.79], [2.6, 0.38, 5.78], [1.24, 2.71, 5.84], [-0.11, 5.07, 5.83], [-1.47, 7.41, 5.84], [5.31, 0.38, 5.83], [3.97, 2.73, 5.82], [2.61, 5.07, 5.83], [1.25, 7.41, 5.83], [9.39, -0.37, 7.95], [8.02, 1.96, 7.96], [6.65, 4.28, 7.97], [5.28, 6.59, 7.97], [10.7, 1.89, 7.95], [9.35, 4.3, 7.94], [7.98, 6.64, 7.94], [3.96, -0.41, 7.94], [2.61, 1.92, 7.91], [1.25, 4.27, 7.93], [-0.12, 6.63, 7.94], [6.67, -0.4, 7.95], [5.33, 1.94, 7.94], [3.95, 4.25, 7.94], [2.58, 6.59, 7.95], [8.04, 0.39, 10.09], [6.7, 2.73, 10.12], [5.26, 4.99, 10.1], [3.87, 7.43, 10.05], [9.44, 2.78, 10.09], [7.98, 5.11, 10.1], [6.5, 7.52, 10.06], [2.4, 0.24, 9.93], [1.27, 2.63, 10.0], [-0.05, 5.1, 10.07], [-1.45, 7.39, 10.08], [5.33, 0.31, 10.08], [3.99, 2.63, 10.08], [2.58, 4.99, 10.09], [1.22, 7.39, 10.07], [12.02, -0.42, 7.86]], "top_of_the_easiest_route_A": [[9.99, 3.34, 18.35], [12.06, 1.21, 18.32], [2.09, 4.08, 18.36], [14.12, -0.96, 18.36], [4.12, 1.94, 18.35], [5.0, 4.84, 18.37], [0.02, 6.22, 18.4], [6.19, -0.24, 18.4], [7.04, 2.65, 18.37], [7.91, 5.51, 18.37], [8.33, -2.35, 18.4], [9.15, 0.51, 18.36], [11.24, -1.65, 18.35], [8.7, 2.21, 19.55], [10.82, 0.04, 19.5], [11.66, 2.86, 19.5], [12.87, -2.19, 19.55], [2.87, 0.72, 19.5], [3.78, 3.61, 19.55], [9.57, 5.0, 19.54], [4.91, -1.5, 19.53], [5.77, 1.47, 19.54], [6.65, 4.33, 19.54], [1.76, 5.74, 19.53], [7.88, -0.61, 19.53], [4.61, 6.52, 19.54], [1.18, 5.91, 21.86], [5.34, -1.08, 21.86], [3.97, 1.2, 21.75], [2.53, 3.52, 21.76], [3.86, 5.81, 21.76], [8.02, -1.2, 21.86], [6.76, 1.18, 21.76], [5.32, 3.51, 21.74], [6.6, 5.89, 21.74], [10.68, -1.15, 21.75], [9.41, 1.17, 21.76], [8.02, 3.59, 21.74], [9.32, 6.0, 21.76], [13.42, -1.06, 21.76], [12.06, 1.21, 21.77], [10.7, 3.58, 21.75], [7.52, 7.21, 12.28], [9.54, 5.07, 12.29], [5.01, -1.4, 12.26], [0.74, 2.94, 12.31], [1.68, 5.77, 12.31], [7.92, -0.69, 12.21], [2.94, 0.8, 12.31], [3.75, 3.64, 12.29], [4.59, 6.47, 12.27], [10.85, -0.08, 12.31], [5.82, 1.48, 12.29], [6.66, 4.34, 12.31], [8.69, 2.15, 12.25], [-1.63, 6.74, 13.48], [0.4, 4.59, 13.48], [1.27, 7.47, 13.42], [2.47, 2.45, 13.44], [3.32, 5.32, 13.48], [9.59, -1.2, 13.48], [4.58, 0.26, 13.44], [5.4, 3.16, 13.47], [6.27, 6.03, 13.46], [12.53, -0.47, 13.46], [7.47, 0.96, 13.47], [8.32, 3.83, 13.46], [10.38, 1.66, 13.43], [7.92, 5.53, 14.68], [9.98, 3.37, 14.67], [0.02, 6.26, 14.66], [12.06, 1.22, 14.64], [2.08, 4.1, 14.67], [2.92, 7.0, 14.66], [3.35, -0.95, 14.65], [4.15, 1.94, 14.67], [4.99, 4.84, 14.68], [11.26, -1.67, 14.68], [6.25, -0.24, 14.65], [7.06, 2.65, 14.68], [9.15, 0.49, 14.65], [9.58, 5.05, 15.92], [11.64, 2.9, 15.9], [1.67, 5.79, 15.92], [2.91, 0.74, 15.9], [3.74, 3.62, 15.91], [4.58, 6.51, 15.92], [5.0, -1.43, 15.92], [5.81, 1.45, 15.91], [6.66, 4.34, 15.91], [12.91, -2.15, 15.91], [7.9, -0.71, 15.92], [8.73, 2.16, 15.9], [10.82, 0.01, 15.9], [8.32, 3.83, 17.15], [10.39, 1.68, 17.15], [0.42, 4.57, 17.16], [12.49, -0.47, 17.15], [2.49, 2.42, 17.15], [3.33, 5.31, 17.16], [9.15, 6.72, 17.16], [4.57, 0.25, 17.16], [5.39, 3.14, 17.15], [6.25, 6.02, 17.16], [6.65, -1.91, 17.19], [7.47, 0.97, 17.15], [9.56, -1.18, 17.16], [10.68, 0.44, 1.59], [9.35, 2.78, 1.55], [8.0, 5.1, 1.53], [6.63, 7.45, 1.55], [2.58, 0.4, 1.59], [1.26, 2.78, 1.59], [-0.09, 5.1, 1.54], [-1.46, 7.42, 1.53], [5.27, 0.4, 1.54], [3.95, 2.75, 1.56], [2.61, 5.12, 1.53], [1.23, 7.45, 1.51], [7.97, 0.43, 1.54], [6.63, 2.76, 1.52], [5.29, 5.12, 1.52], [3.93, 7.48, 1.53], [9.32, -0.36, 3.66], [7.98, 1.99, 3.66], [6.64, 4.32, 3.65], [5.28, 6.66, 3.65], [1.22, -0.37, 3.68], [-0.13, 1.99, 3.69], [-1.47, 4.33, 3.65], [-2.83, 6.66, 3.65], [3.94, -0.38, 3.67], [2.59, 1.97, 3.69], [1.24, 4.33, 3.67], [-0.12, 6.66, 3.66], [6.63, -0.37, 3.65], [5.3, 1.97, 3.66], [3.94, 4.32, 3.65], [2.58, 6.66, 3.65], [7.98, 0.42, 5.81], [6.64, 2.76, 5.83], [5.28, 5.09, 5.83], [3.92, 7.43, 5.82], [10.66, 0.41, 5.81], [9.32, 2.77, 5.83], [7.98, 5.11, 5.83], [6.61, 7.43, 5.82], [2.58, 0.4, 5.82], [1.23, 2.76, 5.81], [-0.13, 5.1, 5.82], [-1.5, 7.45, 5.83], [5.28, 0.41, 5.82], [3.96, 2.74, 5.83], [2.59, 5.09, 5.81], [1.22, 7.42, 5.79], [9.28, -0.37, 7.91], [8.0, 1.94, 7.99], [6.64, 4.34, 7.97], [5.24, 6.63, 7.93], [11.98, -0.39, 7.89], [10.68, 2.0, 7.9], [9.32, 4.36, 7.92], [7.94, 6.69, 7.93], [3.95, -0.34, 7.99], [2.59, 1.94, 7.9], [1.24, 4.32, 7.93], [-0.14, 6.68, 7.92], [6.63, -0.41, 7.86], [5.33, 1.94, 7.94], [3.94, 4.28, 7.92], [2.56, 6.63, 7.92], [6.72, 2.84, 10.12], [5.25, 5.06, 10.08], [3.76, 7.5, 10.11], [10.52, 0.5, 10.01], [9.45, 2.92, 10.08], [8.0, 5.21, 10.1], [6.43, 7.47, 10.09], [2.36, 0.36, 10.02], [1.28, 2.73, 9.98], [-0.07, 5.11, 10.07], [-1.53, 7.54, 10.11], [6.56, 0.34, 10.26], [3.99, 2.54, 10.1], [2.63, 4.94, 10.09], [1.19, 7.27, 10.01]]}, "run_times": ["search for forms and paths on the learned potential PET-MAD, 22 runs (95 to 188 atoms): 2 to 420 s each on 8 vCPUs (AMD EPYC, Intel Xeon).", "search for forms and paths on the learned potential PET-MAD, 2 runs (186 to 188 atoms): 2,822 to 4,716 s each on 16 vCPUs (AMD EPYC).", "force constants on the learned potential PET-MAD, from which DFT's optimiser starts, 15 runs (186 to 188 atoms): 76 to 409 s each on 8 vCPUs (AMD EPYC, Intel Xeon).", "r²SCAN relaxations of forms, paths and saddles in the DFT code, 19 runs (186 to 188 atoms): 19 to 271 s each on one H100.", "r²SCAN single point, with a search for lower electronic states, in the DFT code, 14 runs (186 to 188 atoms): 76 to 96 s each on one H100.", "PBEsol stresses of the perfect crystal, for its lattice, in the DFT code (2 atoms): 13 s on 16 vCPUs (AMD EPYC).", "PBEsol single point, with a search for lower electronic states, in the DFT code, 8 runs (186 to 188 atoms): 41 to 52 s each on one H100.", "RPBE stresses of the perfect crystal, for its lattice, in the DFT code (2 atoms): 13 s on 16 vCPUs (AMD EPYC).", "RPBE single point, with a search for lower electronic states, in the DFT code, 8 runs (186 to 188 atoms): 42 to 49 s each on one H100.", "r²SCAN single point, with a search for lower electronic states, in the DFT code (187 atoms): 119 s on one H200.", "PBEsol single point, with a search for lower electronic states, in the DFT code (187 atoms): 71 s on one H200.", "RPBE single point, with a search for lower electronic states, in the DFT code (187 atoms): 74 s on one H200.", "r²SCAN relaxations of forms, paths and saddles in the DFT code, 12 runs (95 to 97 atoms): 235 to 842 s each on 8 vCPUs (AMD EPYC 9755).", "r²SCAN single point, with a search for lower electronic states, in the DFT code, 9 runs (95 to 97 atoms): 584 to 1,855 s each on 8 vCPUs (AMD EPYC, AMD EPYC 9755).", "PBEsol single point, with a search for lower electronic states, in the DFT code, 7 runs (95 to 97 atoms): 355 to 896 s each on 8 vCPUs (AMD EPYC, AMD EPYC 9755).", "RPBE single point, with a search for lower electronic states, in the DFT code, 7 runs (95 to 97 atoms): 338 to 777 s each on 8 vCPUs (AMD EPYC, AMD EPYC 9755)."]}